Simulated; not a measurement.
{"formula": "Sr2V3O8", "space_group": "C2/m", "property": "surface energy and band edges", "of": {"face": "(1 1 0)", "termination": "O, with O at 0.48 Å and SrV at 0.69 Å beneath it as cut"}, "method": {"name": "r²SCAN+U (U = 1 eV on V) on a slab, with HSE06 for the band edges that are marked so", "program": "dft", "known_error": "Magnets with a gap are untested, and on ten faces of other crystals ionisation energies were on average 0.8 eV too low in r²SCAN and 0.4 eV off in HSE06, and up to 1.7 and 1.1 too low. No slab in those tests had a U."}, "notes": ["The slab was started in the crystal's magnetic order, and no other was tried at the face.", "The band edges are the crystal's own, and leave out the face's states in the gap.", "The moments are sizes, for each element's outermost atoms, however deep those lie. Each is within a sphere whose radius is about 0.4 of its atom's shortest bond, so a change in that bond at the face changes the value by that alone.", "The cut breaks 6.4 Sr–O (2.43 Å) and 6.4 V–O (1.90 Å) bonds per nm², for the two new faces together.", "The slab is bare and stoichiometric. A learned potential (PET-OMat) chose its cut and starting positions, from which r²SCAN+U relaxed it, with its middle held. A reconstruction may have been missed.", "The remaining notes are on the crystal's structure and ground state.", "r²SCAN+U can choose the wrong magnetic order, or give one to a crystal that really has none.", "A U can give moments to a compound with one d electron that really has none, as it does the metal SrVO₃, and VO₂, whose ions really pair."], "caution": "Some of these results are doubtful; see the notes after them.", "structure": {"cell": {"a": 11.706, "b": 6.298, "c": 4.934, "beta": 110.93}, "sites": [["Sr", "4i", 0.2774, 0, 0.8377], ["V", "2a", 0, 0, 0], ["V", "4h", 0, 0.2707, 0.5], ["O", "4i", 0.096, 0, 0.3867], ["O", "4i", 0.3999, 0, 0.5292], ["O", "8j", 0.0959, 0.2153, 0.8792]], "relaxed_in": "r²SCAN+U (U = 1 eV on V)", "starting_structure": "a guess, made by putting other elements into another crystal's structure, and relaxing or resizing it with learned potentials", "slab": {"atoms": 39, "thickness_A": 16.4, "surface_cell": {"a": 4.93, "b": 6.65, "gamma": 108.3}}}, "values": {"surface_energy_J_per_m2": 0.72, "ionisation_energy_eV": 4.44, "electron_affinity_eV": 3.28, "ionisation_energy_hse06_eV": 5.51, "electron_affinity_hse06_eV": 2.87, "gap_at_face_eV": 0.57, "filled_surface_states_above_valence_top_eV": 0.59, "tensile_surface_stress_averaged_over_directions_N_per_m": 0.9, "outer_atoms_move_out_from_slab_middle_A": {"O": -0.09}, "moment_within_spheres_of_topmost_atoms_μB": {"V": 0.65}, "their_moment_within_spheres_in_the_crystal_μB": {"V": 0.81}}, "ground_state": {"method": "r²SCAN+U", "program": "dft", "energy_above_hull_meV_per_atom": 71, "magnetic_order": "ferromagnetic", "kind_of_order_is_decided_in_this_method": false}, "notes_on_the_results": {"notes": ["In HSE06 the crystal and the slab may have their open shells in different states, so its band edges are less sure.", "In the slab's middle, the orbitals that have a U started from the crystal's own filling. Near its faces they went on from a thinner slab's, which had started from that too. The free atoms were slightly shaken. Some or all of the outer V ions ended in another filling than the crystal's. The outer ions' other fillings weren't searched, and one may lie lower.", "The remaining notes are on the crystal's structure and ground state.", "The magnetic order is undecided, since the lowest states are too close to rank with confidence.", "The gap depends on the order: in r²SCAN+U and on the same k-points, another state, with opposed spins and no net moment, has a gap that is 0.06 eV wider."]}, "run_times": {"this_property": ["The learned potential PET-OMat, first guess at the structure, which DFT may not use (13 atoms): 9 s on 4 vCPUs (Intel Xeon).", "The learned potential PET-OMat, screening and relaxations of candidate slabs, 3 runs (at most 96 atoms): from 40 s (1 face) to 4.6 min (15 faces) on 16 vCPUs, summing to 6.1 min.", "r²SCAN+U relaxation in a fixed cell, 10 runs (spin-polarised): from 26 s (13 atoms, 100 k-points, 6 steps) to 3.7 min (78 atoms, 6 k-points, cell with vacuum, 7 steps) on 16 vCPUs (Intel Xeon), summing to 14 min.", "r²SCAN+U single point, 4 runs (spin-polarised): from 14 s (13 atoms, 100 k-points) to 50 s (26 atoms, 6 k-points, cell with vacuum) on 4 vCPUs, summing to 2.4 min.", "r²SCAN+U single point, 9 runs (spin-polarised): from 16 s (13 atoms, 210 k-points) to 2.7 min (78 atoms, 9 k-points, cell with vacuum) on 16 vCPUs, summing to 9.4 min.", "r²SCAN+U single point with band energies, 3 runs (spin-polarised, cell with vacuum): from 2.2 min (39 atoms, 20 k-points, bands at 29 k-points) to 8.0 min (39 atoms, 30 k-points, bands at 29 k-points) on 16 vCPUs (Intel Xeon), summing to 15 min.", "r²SCAN+U single point with band energies (13 atoms, 48 k-points, bands at 1 k-point, spin-polarised): 22 s on 4 vCPUs (Intel Xeon).", "HSE06 single point with band energies (13 atoms, 48 k-points, bands at 3 k-points, spin-polarised): 38 s on 16 vCPUs (AMD EPYC).", "HSE06 single point, 3 runs (spin-polarised, cell with vacuum): from 16 min (26 atoms, 12 k-points) to 68 min (52 atoms, 4 k-points) on 16 vCPUs (Intel Xeon), summing to 1.7 h.", "Together these used 40 vCPU-hours.", "These runs were for 3 cuts of its faces together."]}}